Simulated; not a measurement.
{"formula": "AuO", "space_group": "C2/c", "property": "phonon spectrum", "method": {"name": "harmonic phonons by finite displacements in r²SCAN", "program": "The DFT code for the forces and phonopy 4.13 for the interpolation, with our own scripts for the force constants and sums", "known_error": "In our tests on crystals that r²SCAN makes metals without moments, the entropy at 298 K was typically 2% from the measured one and at worst 13% too low (13 crystals), the highest optical frequency at Γ, without any longitudinal shift, typically 4% and at worst 14% (14), and the zone's boundary wasn't tested."}, "notes": ["The force constants are from frozen waves at 6 distinct wavevectors, on a superlattice that is at least 7 Å across. The softest waves were calculated again with more k-points.", "The electrons are smeared by 0.15 eV, which weakens any anomaly that comes from the Fermi surface.", "On a superlattice under 10 Å across the displacements may be off by 5% or more, since it has few of the long waves on which they rest.", "The sums over the modes are given whether or not the crystal survives to each temperature, and leave out anharmonicity, thermal expansion and the electrons' part.", "The k-points can move a metal's low modes far: in our tests a denser mesh raised one by half in one metal, and made a large imaginary one real in another.", "An instability that the Fermi surface causes between the calculated wavevectors could be missed, as could a weak one to a uniform strain.", "The Debye temperature is that of a Debye spectrum with the same mean frequency, and can lie far from the usual one, which rests on the sound waves.", "Wavevectors q are in the reciprocal axes of the conventional cell.", "The values leave out spin–orbit coupling."], "caution": "Some of these results are doubtful; see the notes after them.", "values": {"has_imaginary_modes": false, "highest_frequency_cm-1": 646, "optical_frequencies_at_gamma_cm-1": [69, 80, 105, 130, 132, 140, 158, 199, 220, 221, 296, 364, 388, 543, 543, 547, 574, 616, 624, 639, 646], "frequencies_at_zone_boundary_cm-1": {"q = (1, 0, 0)": [23, 40, 47, 60, 84, 115, 115, 116, 133, 146, 164, 217, 275, 333, 342, 359, 559, 567, 576, 585, 594, 594, 616, 634], "q = (1/2, 1/2, 0)": [27, 52, 70, 75, 109, 111, 116, 123, 133, 145, 160, 180, 292, 322, 338, 368, 557, 564, 587, 588, 590, 607, 608, 623], "q = (1/2, 1/2, 1/2)": [50, 52, 75, 87, 93, 101, 108, 115, 138, 145, 180, 195, 261, 303, 352, 382, 529, 546, 576, 587, 590, 616, 627, 643], "q = (1, 0, 1/2)": [51, 51, 79, 79, 94, 94, 112, 112, 136, 136, 173, 173, 309, 309, 347, 347, 559, 559, 590, 590, 602, 602, 612, 612], "q = (0, 0, 1/2)": [52, 52, 74, 74, 98, 98, 115, 115, 140, 140, 168, 168, 309, 309, 345, 345, 564, 564, 585, 585, 594, 594, 616, 616]}, "dispersion_cm-1": {"(ζ, 0, 0)": {"ζ = 0": [0, 0, 0, 69, 80, 105, 130, 132, 140, 158, 199, 220, 221, 296, 364, 388, 543, 543, 547, 574, 616, 624, 639, 646], "ζ = 1/4*": [7, 12, 28, 67, 78, 102, 128, 132, 139, 157, 195, 220, 229, 301, 362, 385, 545, 546, 549, 575, 613, 622, 636, 644], "ζ = 1/2*": [14, 23, 51, 67, 71, 95, 123, 132, 138, 152, 183, 219, 247, 311, 355, 377, 550, 553, 557, 579, 606, 615, 629, 640], "ζ = 3/4*": [20, 34, 51, 64, 86, 91, 118, 131, 133, 148, 170, 218, 266, 325, 347, 366, 556, 562, 567, 585, 595, 605, 621, 636], "ζ = 1": [23, 40, 47, 60, 84, 115, 115, 116, 133, 146, 164, 217, 275, 333, 342, 359, 559, 567, 576, 585, 594, 594, 616, 634]}, "(0, ζ, 0)": {"ζ = 0": [0, 0, 0, 69, 80, 105, 130, 132, 140, 158, 199, 220, 221, 296, 364, 388, 543, 543, 547, 574, 616, 624, 639, 646], "ζ = 1/4*": [21, 38, 41, 68, 90, 112, 124, 129, 131, 155, 191, 194, 248, 313, 352, 383, 546, 552, 554, 583, 608, 618, 628, 639], "ζ = 1/2*": [46, 47, 54, 76, 100, 110, 112, 132, 147, 150, 156, 173, 292, 322, 338, 368, 557, 567, 574, 590, 601, 603, 611, 621], "ζ = 3/4*": [45, 54, 57, 61, 82, 98, 114, 126, 145, 152, 156, 195, 290, 328, 347, 353, 570, 570, 576, 579, 594, 601, 607, 627], "ζ = 1": [23, 40, 47, 60, 84, 115, 115, 116, 133, 146, 164, 217, 275, 333, 342, 359, 559, 567, 576, 585, 594, 594, 616, 634]}, "(0, 0, ζ)": {"ζ = 0": [0, 0, 0, 69, 80, 105, 130, 132, 140, 158, 199, 220, 221, 296, 364, 388, 543, 543, 547, 574, 616, 624, 639, 646], "ζ = 1/8*": [15, 16, 30, 67, 81, 106, 126, 132, 136, 157, 194, 215, 232, 299, 362, 384, 545, 546, 549, 575, 614, 621, 636, 643], "ζ = 1/4*": [32, 33, 59, 64, 84, 109, 114, 129, 132, 153, 185, 200, 256, 306, 357, 372, 550, 553, 558, 578, 610, 612, 629, 634], "ζ = 3/8*": [44, 52, 59, 89, 89, 96, 111, 127, 127, 151, 175, 178, 284, 313, 350, 354, 558, 561, 571, 585, 600, 602, 620, 622], "ζ = 1/2": [52, 52, 74, 74, 98, 98, 115, 115, 140, 140, 168, 168, 309, 309, 345, 345, 564, 564, 585, 585, 594, 594, 616, 616]}}, "density_of_states": {"bin_width_cm-1": 40, "percent_of_modes": [3, 13, 13, 13, 7, 1, 2, 5, 6, 4, 0, 0, 0, 7, 13, 13, 1]}, "mean_frequency_cm-1": 305, "mean_frequency_by_element_cm-1": {"Au": 130, "O": 481}, "debye_temperature_of_the_mean_frequency_K": 586, "widest_gap_cm-1": 141, "branch_groups": [{"branches": 16, "range_cm-1": [0, 388], "kinetic_energy_percent": {"Au": 73, "O": 27}}, {"branches": 8, "range_cm-1": [529, 646], "kinetic_energy_percent": {"O": 95}}], "zero_point_energy_meV_per_atom": 56.8, "vibrational_free_energy_meV_per_atom": {"50 K": 56, "100 K": 52, "200 K": 37, "298 K": 13, "600 K": -97, "1000 K": -299}, "vibrational_entropy_J_per_K_mol_atoms": {"50 K": 4.0, "100 K": 10.0, "200 K": 19.5, "298 K": 26.8, "600 K": 42.2, "1000 K": 54.4}, "isochoric_heat_capacity_J_per_K_mol_atoms": {"50 K": 6.3, "100 K": 11.0, "200 K": 16.7, "298 K": 19.9, "600 K": 23.4, "1000 K": 24.4}, "isochoric_specific_heat_at_298_K_J_per_g_K": 0.187, "mean_on_site_force_constant_N_per_m": {"Au": 316, "O": 241}, "rms_displacement_along_one_axis_at_298_K_Å": null, "rms_displacement_along_one_axis_at_0_K_Å": null, "rms_displacement_by_axis_at_298_K_Å": null}, "structure": {"cell": {"a": 13.022, "b": 3.833, "c": 5.607, "beta": 113.69}, "sites": [["Au", "4a", 0, 0, 0], ["Au", "4c", 0.25, 0.25, 0], ["O", "8f", 0.1661, 0.0949, 0.627]], "relaxed_in": "r²SCAN", "starting_structure": "a calculated one from the Open Quantum Materials Database"}, "ground_state": {"method": "r²SCAN", "program": "dft", "energy_above_hull_meV_per_atom": 4, "magnetic_order": "none"}, "notes_on_the_results": {"notes": ["The zone's boundary is listed only where a wave doubles the cell. The softest mode there has 88% of its kinetic energy on Au and 12% on O, and moves the atoms mostly along b. Au moves furthest.", "Every element moves unusually far, at least in one direction, so the interpolation may have made a sound branch too soft. So the displacements are unsettled and may be far off, and the sums at 50 to 200 K are less sure than the rest.", "It's calculated as a metal, without LO–TO splitting, so if the real crystal has a gap, the top of each band of modes may be too low.", "The dispersion's lines are in the reciprocal axes of the conventional cell, and run from Γ up to the wave that doubles the primitive cell. A point with * is interpolated, which is least sure for the lowest branches, and can make a real mode imaginary. On a superlattice under 10 Å across, a low mode with * can be off by half or more, as one was in our test of HfVGe. Here the interpolation may well make the lowest modes too soft.", "The remaining notes are on the crystal's structure and ground state.", "The ground state's bands, in r²SCAN, touch or overlap only slightly, and that functional can close a real gap."]}, "run_times": {"this_property": ["r²SCAN single point, 75 runs: from 15 s (8 atoms, 672 k-points) to 1.8 min (16 atoms, 768 k-points) on 16 vCPUs (AMD EPYC), summing to 47 min.", "phonopy, phonon spectrum and thermal properties from given force constants (8 atoms): 2 s on 4 vCPUs (Intel Xeon).", "phonopy, phonon density of states from given force constants (8 atoms): 2 s on 4 vCPUs (Intel Xeon).", "phonopy, phonon dispersion from given force constants (8 atoms): 2 s on 4 vCPUs (Intel Xeon).", "Together these used 13 vCPU-hours."]}}